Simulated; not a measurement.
{"formula": "HfTi6Mn2", "space_group": "C2/m", "property": "Bader charges", "method": {"name": "r²SCAN, with Bader's analysis of the density", "program": "our DFT code", "known_error": "In our tests on over 100 crystals, our DFT code's and VASP's mean charges of an element differed by 0.01 e in the median, and by about 0.3 e at most, in perchlorates, where our DFT code's match a calculation with all the electrons."}, "notes": ["Sites are numbered by element in the order of the structure's list, and are given only where an element's atoms differ by 0.05 e or more.", "A Bader charge is not an oxidation state: in a salt it's usually smaller, and in an alloy it also counts how the atoms share the space.", "Our own script averages the atoms' charges, and gives any maximum of the density on a bond between two like atoms of a non-metal or metalloid to those atoms.", "Electrons between the atoms, as in an electride, count as an atom's unless the density has a maximum there.", "The values leave out spin–orbit coupling."], "structure": {"cell": {"a": 10.237, "b": 3.063, "c": 9.7, "beta": 108.93}, "sites": [["Hf", "2a", 0, 0, 0], ["Ti", "4i", 0.0209, 0, 0.3224], ["Ti", "4i", 0.3079, 0, 0.1288], ["Ti", "4i", 0.3212, 0, 0.4249], ["Mn", "4i", 0.3333, 0, 0.7723]], "relaxed_in": "r²SCAN", "starting_structure": "a calculated one from the Alexandria database"}, "values": {"mean_charges_e": {"Hf": 0.58, "Ti": 0.56, "Mn": -1.96}, "charges_of_unlike_sites_e": {"Ti1": 0.5, "Ti2": 0.55, "Ti3": 0.62}, "mean_basin_volumes_Å3": {"Hf": 17.9, "Ti": 14.1, "Mn": 20.5}}, "ground_state": {"method": "r²SCAN", "program": "our DFT code", "energy_above_hull_meV_per_atom": 18, "magnetic_order": "none"}, "run_times": {"this_property": ["Our DFT code, r²SCAN single point with Bader charges (9 atoms, 735 k-points): 24 s on 16 vCPUs (AMD EPYC)."]}}